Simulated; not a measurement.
{"formula": "Sn(PF6)F", "space_group": "P1", "property": "Seebeck coefficient against doping and temperature", "of": {"carriers": "holes"}, "method": {"name": "Boltzmann equation at a constant relaxation time, on r²SCAN's bands with spin–orbit coupling and without rVV10", "program": "The DFT code and BoltzTraP2 26.3.1", "known_error": "In our only tests with gaps over 1 eV in r²SCAN, on three oxides and TiCoSb, whose gaps reach 2.2 eV, it fell short of all 14 measured coefficients, typically by a third."}, "notes": ["BoltzTraP2 interpolated the bands from 246 k-points that symmetry leaves distinct, and misses further points near the edges by about 1 meV.", "Each mass is that of one parabolic band with as many holes and the same conductivity or Seebeck coefficient.", "The values without an axis are for grains of all orientations side by side. In so low a symmetry the axes are the conductivity's principal ones, which are found anew at each doping and temperature.", "While one sign of carrier conducts, the coefficient depends on how the relaxation time changes with energy, and not on its length. The second set of values has scattering in proportion to the density of states, which in doped crystals missed measurements by more, nearly always falling short, and sometimes had the wrong sign.", "Doping only moves the Fermi level in the static crystal's bands, which is crude at 10²¹ per cm³. Phonon drag and polarons are left out, and whether the crystal can be so doped or so heated isn't calculated.", "The remaining notes are on the crystal's structure and ground state.", "The gap of a halide in r²SCAN+rVV10 is typically 25 to 35% too narrow, by our tests."], "caution": "Some of these results are doubtful; see the notes after them.", "values": {"net_doping_per_cm3": [1e+18, 1e+19, 1e+20, 1e+21], "seebeck_coefficient_microvolt_per_K": {"300 K": [712, 513, 316, 122], "600 K": [768, 570, 372, 174], "900 K": [804, 605, 407, 210]}, "seebeck_coefficient_with_scattering_by_density_of_states_microvolt_per_K": {"300 K": [673, 475, 278, 96], "600 K": [763, 565, 368, 182], "900 K": [839, 641, 444, 258]}, "seebeck_coefficient_by_axis_microvolt_per_K": {"best conducting": {"300 K": [704, 506, 308, 126], "600 K": [783, 585, 387, 193], "900 K": [826, 627, 429, 233]}, "second": {"300 K": [716, 518, 319, 110], "600 K": [739, 540, 341, 132], "900 K": [755, 556, 357, 151]}, "third": {"300 K": [766, 568, 371, 184], "600 K": [819, 620, 422, 220], "900 K": [835, 636, 438, 236]}}, "conductivity_over_relaxation_time_1e18_per_ohm_m_s": {"300 K": [0.0044, 0.044, 0.43, 3.6], "600 K": [0.0029, 0.029, 0.28, 2.5], "900 K": [0.0022, 0.022, 0.22, 2.0]}, "conductivity_over_relaxation_time_by_axis_1e18_per_ohm_m_s": {"best conducting": {"300 K": [0.0072, 0.072, 0.7, 5.7], "600 K": [0.0048, 0.048, 0.47, 4.3], "900 K": [0.0041, 0.041, 0.4, 3.8]}, "second": {"300 K": [0.0055, 0.055, 0.54, 4.5], "600 K": [0.0033, 0.033, 0.32, 2.6], "900 K": [0.0021, 0.021, 0.21, 1.8]}, "third": {"300 K": [0.00055, 0.0055, 0.055, 0.56], "600 K": [0.00056, 0.0056, 0.056, 0.56], "900 K": [0.00053, 0.0053, 0.053, 0.52]}}, "fermi_level_below_the_valence_band_top_eV": {"300 K": [-0.16, -0.1, -0.04, 0.03], "600 K": [-0.37, -0.26, -0.14, 0.0], "900 K": [-0.6, -0.42, -0.24, -0.05]}, "conductivity_mass_in_electron_masses": {"300 K": [6.4, 6.4, 6.5, 7.9], "600 K": [9.8, 9.8, 9.9, 11], "900 K": [13, 13, 13, 14]}, "seebeck_mass_in_electron_masses": {"300 K": [5.4, 5.4, 5.4, 4.6], "600 K": [4.2, 4.2, 4.2, 3.8], "900 K": [3.7, 3.7, 3.7, 3.5]}, "highest_power_factor_over_relaxation_time_1e10_W_per_m_K2_s": {"300 K": 6.4, "600 K": 7.7, "900 K": 9.0}, "doping_at_that_power_factor_per_cm3": {"300 K": 5e+20, "600 K": 8e+20, "900 K": 1e+21}, "seebeck_coefficient_at_that_power_factor_microvolt_per_K": {"300 K": 185, "600 K": 194, "900 K": 210}, "gap_of_these_bands_eV": 5.4}, "structure": {"cell": {"a": 4.697, "b": 6.998, "c": 7.218, "alpha": 105.32, "beta": 103.42, "gamma": 90.5}, "sites": [["Sn", "1a", 0, 0, 0], ["Sn", "1a", 0.3491, 0.6933, 0.597], ["P", "1a", 0.5954, 0.5394, 0.0864], ["P", "1a", 0.887, 0.158, 0.5167], ["F", "1a", 0.0279, 0.9495, 0.4279], ["F", "1a", 0.0847, 0.1621, 0.7375], ["F", "1a", 0.1533, 0.2774, 0.4795], ["F", "1a", 0.3365, 0.4197, 0.1269], ["F", "1a", 0.3923, 0.5331, 0.8649], ["F", "1a", 0.4656, 0.7466, 0.1751], ["F", "1a", 0.5396, 0.9243, 0.868], ["F", "1a", 0.627, 0.0338, 0.5547], ["F", "1a", 0.6955, 0.1438, 0.2962], ["F", "1a", 0.7233, 0.3342, 0.9894], ["F", "1a", 0.7583, 0.3624, 0.6064], ["F", "1a", 0.8007, 0.5497, 0.301], ["F", "1a", 0.8573, 0.6612, 0.0399], ["F", "1a", 0.986, 0.7701, 0.7274]], "relaxed_in": "r²SCAN+rVV10", "starting_structure": "a guess, made by putting other elements into another crystal's structure, and relaxing or resizing it with learned potentials"}, "ground_state": {"method": "r²SCAN+rVV10", "program": "dft", "energy_above_hull_meV_per_atom": 0, "magnetic_order": "none"}, "notes_on_the_results": {"notes": ["The holes are so heavy that they may hop rather than move in bands, which the calculation assumes.", "The bands have a gap of 5.40 eV, against a gap of 5.45 eV without spin–orbit coupling.", "Within 0.3 eV of their top, the valence bands have maxima at Γ (one valley) and at the zone-boundary point k = (0.5, 0.5, −0.5) (one valley, 0.24 eV lower). Here k is in the reciprocal axes of the conventional cell. Valleys with a barrier of under 15 meV between them count as one.", "The highest power factor is sought among the dopings of 10¹⁷ to 10²¹ per cm³ that give the coefficient the carriers' own sign, and leave the Fermi level within 0.5 eV of the gap. At 900 K it is still rising at one of those limits."]}, "run_times": {"this_property": ["r²SCAN single point (18 atoms, 45 k-points): 16 s on 4 vCPUs (AMD EPYC).", "r²SCAN single point (18 atoms, 200 k-points): 14 s on 16 vCPUs (AMD EPYC).", "r²SCAN single point with band energies, 3 runs (18 atoms, 45 k-points): from 6 s (bands at 30 k-points) to 20 s (bands at 170 k-points) on 16 vCPUs, summing to 37 s.", "r²SCAN+SOC single point with band energies, 2 runs (18 atoms, 45 k-points): 47 s (bands at 101 k-points) and 68 s (bands at 181 k-points) on 16 vCPUs (AMD EPYC).", "BoltzTraP2, band interpolation and Boltzmann transport (18 atoms, 12 bands, 246 irreducible k-points): 5 s on 4 vCPUs (AMD EPYC).", "BoltzTraP2, band interpolation and search for valleys (18 atoms, 12 bands, 246 irreducible k-points): 3 s on 4 vCPUs (AMD EPYC).", "Together these used 46 vCPU-minutes."]}}